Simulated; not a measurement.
{"formula": "SrCu2GaF8", "space_group": "P-1", "property": "band gap", "method": {"name": "HSE06, without phonons or spin–orbit coupling", "program": "dft", "known_error": "In our tests HSE06 and r²SCAN disagreed on which magnets are half-metals, as on Co₂MnSi and Co₂FeSi, and we have no test of one spin's gap against measurement."}, "notes": ["HSE06 exaggerates a metal's splitting of the spins, and can make a half-metal of one that really has no such gap, or no moments.", "The calculation keeps the crystal's symmetry, so it could miss a gap that needs orbitals or charges to order, or atoms to pair.", "The remaining notes are on the crystal's structure and ground state.", "Without a U, r²SCAN can turn an insulating oxide or halide with moments into a metal.", "r²SCAN can give a metal moments that are too large, or that the real one lacks, and can choose the wrong order."], "caution": "The crystal's structure or ground state is in some doubt; see the notes after the results.", "values": {"band_gap_eV": 0.0, "gap_of_one_spin_eV": 4.95, "sizes_of_the_largest_moments_within_atomic_spheres_μB": {"Cu": 0.44}}, "structure": {"cell": {"a": 4.591, "b": 5.017, "c": 7.035, "alpha": 81.5, "beta": 87.57, "gamma": 86.9}, "sites": [["Sr", "1a", 0, 0, 0], ["Cu", "2i", 0.473, 0.484, 0.2656], ["Ga", "1b", 0, 0, 0.5], ["F", "2i", 0.162, 0.7767, 0.7188], ["F", "2i", 0.1727, 0.7905, 0.3173], ["F", "2i", 0.31, 0.2363, 0.4773], ["F", "2i", 0.4098, 0.2767, 0.9599]], "relaxed_in": "r²SCAN", "starting_structure": "a calculated one from the Alexandria database"}, "ground_state": {"method": "r²SCAN", "program": "dft", "energy_above_hull_meV_per_atom": 103, "band_gap_eV": 0.0, "magnetic_order": "ferromagnetic", "kind_of_order_is_decided_in_this_method": false}, "notes_on_the_results": {"notes": ["It is a half-metal in HSE06: the majority spin has a gap of 4.95 eV, with the Fermi level about 3.1 eV above the gap's lower edge.", "In r²SCAN it is a half-metal too.", "The remaining notes are on the crystal's structure and ground state.", "The magnetic order is undecided, since the lowest states are too close to rank with confidence.", "The ground state's Fermi level lies about 0.2 eV above a gap of about 1.0 eV, with 1 electron between them for every 12 atoms, and about 0.2 eV below a gap of about 1.4 eV, with 1 hole between them for every 12 atoms."]}, "run_times": {"this_property": ["HSE06 single point with band energies, 2 runs (12 atoms, 96 k-points, bands at 11 k-points, spin-polarised): 69 to 77 s each on 16 vCPUs.", "PBEsol+U single point, 2 runs (12 atoms, 18 k-points, spin-polarised): 8 to 9 s each on 4 vCPUs (AMD EPYC).", "PBEsol+U search for the lowest filling of the orbitals (12 atoms, 18 k-points, spin-polarised, light settings): 45 s on 4 vCPUs (AMD EPYC).", "Together these used 43 vCPU-minutes."]}}